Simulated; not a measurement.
{"formula": "Rb2KGdI6", "space_group": "C2", "property": "Bader charges", "method": {"name": "r²SCAN+rVV10, with Bader's analysis of the density", "program": "our DFT code", "known_error": "In our tests on over 100 crystals, our DFT code's and VASP's mean charges of an element differed by 0.01 e in the median, and by about 0.3 e at most, in perchlorates, where our DFT code's match a calculation with all the electrons."}, "notes": ["A Bader charge is not an oxidation state: in a salt it's usually smaller, and in an alloy it also counts how the atoms share the space.", "Our own script averages the atoms' charges, and gives any maximum of the density on a bond between two like atoms of a non-metal or metalloid to those atoms.", "The values leave out spin–orbit coupling.", "The remaining notes are on the crystal's structure and ground state.", "The gap of a halide in r²SCAN+rVV10 is typically 25 to 35% too narrow, by our tests.", "With spin–orbit coupling a gap in r²SCAN+rVV10 is usually too narrow, so it needn't be nearer the real one than the gap without.", "r²SCAN+rVV10 can choose the wrong magnetic order, or give one to a crystal that really has none."], "caution": "The crystal's structure or ground state is in some doubt; see the notes after the results.", "structure": {"cell": {"a": 8.869, "b": 14.78, "c": 8.007, "beta": 112.22}, "sites": [["Rb", "2a", 0, 0, 0], ["Rb", "2a", 0, 0.3247, 0], ["K", "2b", 0, 0.8459, 0.5], ["Gd", "2a", 0, 0.6588, 0], ["I", "4c", 0.1962, 0.6604, 0.7573], ["I", "4c", 0.2268, 0.8048, 0.2409], ["I", "4c", 0.2294, 0.5154, 0.2475]], "relaxed_in": "r²SCAN+rVV10", "starting_structure": "a calculated one, made by putting other elements into a structure from the Materials Project or the Crystallography Open Database and relaxing it with the learned potential PET-OMat"}, "values": {"mean_charges_e": {"Rb": 0.82, "K": 0.83, "Gd": 1.9, "I": -0.73}, "mean_basin_volumes_Å3": {"Rb": 30.2, "K": 23.1, "Gd": 18.5, "I": 57.7}}, "ground_state": {"method": "r²SCAN+rVV10", "program": "our DFT code", "energy_above_hull_meV_per_atom": 57, "magnetic_order": "ferromagnetic", "kind_of_order_is_decided_in_this_method": false}, "notes_on_the_results": {"notes": ["The basins leave out 8% of the cell, where the density is under 0.001 electrons per bohr³.", "The remaining notes are on the crystal's structure and ground state.", "The magnetic order is undecided, since the lowest states are too close to rank with confidence. The spins lie 8.0 Å or more apart and hardly couple, so they would be paramagnetic at all but the lowest temperatures."]}, "run_times": {"this_property": ["Our DFT code, r²SCAN+rVV10 single point with Bader charges (10 atoms, 100 k-points, spin-polarised): 1.7 min on 16 vCPUs (Intel Xeon)."]}}